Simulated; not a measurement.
{"step": "Rh(acac)(CO)* → Rh(acac)* + CO*", "abbreviations": {"acac": "acetylacetonate, C5H7O2"}, "face": "Rh(100)", "about": "Part of a network of reactions for the thermal atomic layer deposition of Rh on itself. The slab was cut from the crystal at rev-vdW-DF2's lattice (a = 3.811 Å), and is 7.6 Å thick, with its lowest 60% of atoms held. In rev-vdW-DF2 its surface energy is 14% above that of the lowest face that was tried, (111). In rev-vdW-DF2's tests of this slab with Cl, CO and an adatom, a finer k-mesh than the energies' moved an energy of adsorption by up to 0.01 eV (0.6%), a wider cell (where the site was the same) by 0.007 eV (0.4%), and more held layers by 0.02 eV (1.1%), where the percentages are of those energies' mean size.", "method": "Plane-wave PAW DFT in our DFT code. rev-vdW-DF2 made the structures and vibrations, from starts that learned potentials proposed, and r²SCAN+rVV10, optB88-vdW and RPBE are single points on those structures. optB88-vdW is close kin to rev-vdW-DF2, so their agreement shows little, and RPBE has no dispersion, so it binds large fragments too weakly. A star marks what is adsorbed. Each fragment is alone in its cell on a clean face, where a film that grows is crowded and rough. Energies are electronic, with no zero-point energy unless they say so. The slab is Rh125, with its lowest 75 atoms held, in a cell of 1.82 nm² by 25 Å, with a dipole correction. Its k-mesh is 2×2 shifted for structures and 3×3 shifted for energies, which are extrapolated from a Gaussian smearing of 0.2 eV. Each energy had a search for lower electronic states. rev-vdW-DF2's also tested for a magnet, and the other methods have spin only where it found one. Wavenumbers are with the slab held still, so by the reduced mass the stretch of a bond to one of its atoms is too low, by up to about half where that atom is much the lighter. Reactants and products are each at their lowest found, and apart, from runs that aren't among those timed here. Atoms count as bonded within 1.22 times the sum of their covalent radii plus 0.1 Å, and hollows of different stacking aren't told apart.", "search": "The learned potential PET-MAD began 18 scans and 40 guesses with the bonds half made, and refined the lowest, which it also tried at 24 other places. Another learned potential climbed from 32 copies of the lowest tops. DFT tried 4 of the lowest paths, and a lower one may exist. Moves between sites and conformers are taken to be faster than the step. One calculator jumped between all these structures, which is the likely cause of any warning on its trajectory's energy.", "known_errors": ["Against 15 barriers of small molecules on Ru, Rh, Ir and NiAl, derived from measurements (three are those of functionals that match molecular beams, one of them RPBE), the mean absolute error was 0.41 eV (46% of the mean size) in rev-vdW-DF2, 0.50 (55%) in r²SCAN+rVV10, 0.35 (39%) in optB88-vdW and 0.16 (18%) in RPBE. On average rev-vdW-DF2 put the 7 from the gas 0.56 eV (77%) too low, the 5 splittings on the surface 0.29 eV (31%) too low and the 3 recombinations 0.28 eV (22%) too high. In rev-vdW-DF2, 29 differences between them of over 0.2 eV (0.87 on average) were 58% off, and 86% had the right sign. So rev-vdW-DF2 missed our pass mark (0.2 eV and 25%, with differences under 50% off and 85% right in sign). RPBE met it. Trends between faces are barely tested. No measured case had a halogen, a precursor or a large ligand, or was on Mo or a silicide.", "In all 26 whole reactions that were checked against tabulated enthalpies (of metal halides, carbonyls and RuO₄), all four methods put the way from the gaseous precursor to the film too far uphill, by a mean 1.6 to 1.9 eV a molecule (47% to 57% of the mean size). Their spread doesn't show this error, and how it's shared among the steps is unknown.", "A random 162 steps were searched again on PET-MAD alone, about three times as hard and from another seed. In rev-vdW-DF2 its top was over 0.1 eV lower (about 14% of a typical barrier) in 24, and that much higher in 11. Only 10 of the lower ones were converged saddles that lead to the products, and those were at most 0.5 eV lower.", "As a test of the program alone, VASP made r²SCAN+rVV10 single points on the same structures for 1099 steps of smaller fragments without spin. Its barriers differed from our DFT code's by a mean 0.004 eV (0.6% of their mean size), and by at most 0.03."], "outcome": "The top is a saddle that was converged on DFT's forces, with a negative curvature along its mode. DFT relaxations from its two sides gave the structures before and after it. Those could stop at 0.05 eV/Å, so either may be a shelf and no true minimum.", "top_above_the_reactants_eV": {"rev-vdW-DF2": 0.48, "r²SCAN+rVV10": 0.44, "optB88-vdW": 0.47, "RPBE": 0.48, "range": "0.04 eV, 9% of their mean size (0.04 eV without RPBE)"}, "reaction_energy_eV": {"rev-vdW-DF2": 0.16, "r²SCAN+rVV10": 0.16, "optB88-vdW": 0.17, "RPBE": 0.18, "range": "0.02 eV, 12% of their mean size (0.01 eV without RPBE)", "signs": "agree"}, "rates": {"about": "By transition-state theory, at kT/h over the highest in free energy of the top and the two sides, with no tunnelling, diffusion or count of equivalent paths. Where two fragments meet, a constant is per site, and is to be multiplied by both coverages. The adsorbate's atoms vibrate harmonically on a rigid slab, with imaginary modes and those under 50 cm⁻¹ raised to that, which understates the entropy of what is loosely bound.", "°C": [200, 300, 400], "forward": {"rev-vdW-DF2_zero_point_change_to_the_top_eV": -0.02, "rev-vdW-DF2_prefactor_over_the_top_at_300_°C_per_s": "6.3e+12", "log10_rate_constant_per_s": {"rev-vdW-DF2": [7.9, 8.8, 9.4], "r²SCAN+rVV10": [8.2, 9.1, 9.6], "optB88-vdW": [8.0, 8.8, 9.5], "RPBE": [7.8, 8.7, 9.4], "range": [0.4, 0.4, 0.2], "range_without_RPBE": [0.3, 0.3, 0.2]}}, "backward": {"rev-vdW-DF2_zero_point_change_to_the_top_eV": 0.01, "rev-vdW-DF2_prefactor_over_the_top_at_300_°C_per_s": "3.7e+12", "log10_rate_constant_per_s": {"rev-vdW-DF2": [9.1, 9.7, 10.1], "r²SCAN+rVV10": [9.3, 9.9, 10.3], "optB88-vdW": [9.3, 9.9, 10.3], "RPBE": [9.2, 9.8, 10.2], "range": [0.2, 0.2, 0.2], "range_without_RPBE": [0.2, 0.2, 0.2]}}}, "in_rev-vdW-DF2": {"apart": {"Rh(acac)(CO)*": "Rh to 4 Rh; C to 1 Rh (×3); O to 1 Rh (×2); C to 2 Rh", "Rh(acac)*": "Rh to 4 Rh; C to 1 Rh (×3); O to 1 Rh", "CO*": "C to 2 Rh"}, "along_the_path": {"before": {"eV_against_the_top_on_the_structures_mesh": -0.47, "parting_Rh1–C16_Å": 1.96, "bonded": "Rh to 4 Rh; C to 1 Rh (×3); O to 1 Rh (×2); C to 2 Rh"}, "top": {"eV_against_the_top_on_the_structures_mesh": 0.0, "parting_Rh1–C16_Å": 2.83, "bonded": "Rh to 4 Rh; C to 1 Rh (×3); O to 1 Rh (×2); C to 2 Rh"}, "after": {"eV_against_the_top_on_the_structures_mesh": -0.18, "parting_Rh1–C16_Å": 3.26, "bonded": "Rh to 4 Rh; C to 1 Rh (×2); O to 1 Rh (×2); C to 2 Rh (×2)"}}, "at_the_top": {"bonds_to_the_slab_Å": {"Rh1–Rh(s)": [2.5, 2.5, 2.59, 2.63], "C6–Rh(s)": [2.19], "O7–Rh(s)": [2.07], "C8–Rh(s)": [2.33, 2.42], "C10–Rh(s)": [2.16], "O15–Rh(s)": [2.02], "C16–Rh(s)": [1.85]}, "own_bonds_Å": {"C2–C6": 1.51, "Rh1–O7": 2.19, "C6–O7": 1.35, "C6–C8": 1.46, "C8–C10": 1.48, "C10–C11": 1.51, "C10–O15": 1.33, "C16–O17": 1.17}, "bader_charge_e": -0.75, "bader_charges_e": {"Rh1": 0.2, "C2": 0.02, "C6": 0.53, "O7": -0.99, "C8": -0.13, "C10": 0.6, "C11": 0.02, "O15": -0.98, "C16": 0.89, "O17": -1.1}, "work_function_eV": {"clean": 5.37, "with_it": 4.95}, "d_band_centre_of_the_bonded_atoms_when_clean_eV": -1.69, "largest_move_of_a_slab_atom_Å": 0.25, "wavenumbers_cm-1": "105i 38 80 98 111 132 145 153 165 167 212 219 230 236 261 290 317 352 384 408 438 456 514 572 602 807 834 874 942 971 979 986 1096 1153 1204 1230 1335 1340 1354 1400 1405 1412 1415 1919 2897 2900 2951 2955 3022 3029 3059", "structure_Å": "Rh1 0.00 0.00 1.72; C2 0.25 -3.55 2.99; H3 0.24 -4.65 2.99; H4 0.39 -3.19 4.02; H5 -0.72 -3.18 2.63; C6 1.36 -3.00 2.12; O7 1.41 -1.65 2.04; C8 2.63 -3.73 2.03; H9 2.59 -4.74 2.45; C10 3.96 -3.11 2.09; C11 5.01 -3.78 2.95; H12 4.90 -3.42 3.99; H13 4.91 -4.88 2.95; H14 6.02 -3.51 2.60; O15 4.11 -1.79 1.98; C16 -1.53 2.37 1.89; O17 -1.62 2.75 2.99; Rh(s) -1.40 -1.18 0.02; Rh(s) -1.43 1.57 0.23; Rh(s) 1.40 -1.19 0.02; Rh(s) 1.33 1.52 0.05; Rh(s) 1.30 -3.88 0.12; Rh(s) 4.05 -3.90 0.08; Rh(s) 4.08 -1.18 0.06"}}, "notes": ["Whatever has over nine atoms other than H is in a wider cell than the rest. Each energy is taken against its own cell's clean slab."], "run_times": ["a search for a fragment's poses with the learned potential PET-MAD (142 atoms): 1,943 s on 16 vCPUs (Intel Xeon).", "a search for a step's saddles with the learned potential PET-MAD (142 atoms): 2,108 s on 16 vCPUs (Intel Xeon).", "rev-vdW-DF2 search for a saddle and its ends in our DFT code, with the learned potential PET-MAD choosing the steps, 2 runs (142 atoms): 1,597 to 9,851 s each on 16 vCPUs (AMD EPYC, Intel Xeon).", "rev-vdW-DF2 relaxation of a slab in our DFT code (125 atoms): 209 s on 16 vCPUs (Intel Xeon).", "a run of our DFT code that needed more memory, 2 runs (125 to 142 atoms): 896 to 912 s each on 16 vCPUs (Intel Xeon).", "rev-vdW-DF2 single point on a slab in our DFT code, with a search for lower electronic states, 2 runs (125 to 142 atoms): 489 to 1,073 s each on 32 vCPUs (AMD EPYC, Intel Xeon).", "r²SCAN+rVV10 single point on a slab in our DFT code, with a search for lower electronic states, 2 runs (125 to 142 atoms): 561 to 926 s each on 16 vCPUs (Intel Xeon).", "optB88-vdW single point on a slab in our DFT code, with a search for lower electronic states, 2 runs (125 to 142 atoms): 151 to 352 s each on 16 vCPUs (AMD EPYC, Intel Xeon).", "RPBE single point on a slab in our DFT code, with a search for lower electronic states, 2 runs (125 to 142 atoms): 272 to 285 s each on 16 vCPUs (Intel Xeon).", "rev-vdW-DF2 single point on a slab in our DFT code, with a search for lower electronic states (125 atoms): 210 s on 16 vCPUs (Intel Xeon).", "searches for saddles and their ends with a learned potential, and not DFT (142 atoms): 21 s on one shared H100.", "rev-vdW-DF2 force constants of an adsorbate by finite differences in our DFT code, 3 runs (142 atoms): 1,434 to 2,222 s each on 16 vCPUs (AMD EPYC, Intel Xeon)."]}